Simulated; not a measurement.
{"formula": "Fe5Ni", "space_group": "Cmmm", "property": "plasma frequency and Fermi velocity", "method": {"name": "r²SCAN", "program": "The DFT code and BoltzTraP2 26.3.1", "known_error": "In our tests on 28 metals, its plasma frequencies missed the measured ones by 13% in the median and were mostly too high, most of all in the magnets Fe and FeSn, at 1.7 and 2.6 times the measured."}, "notes": ["BoltzTraP2 interpolated the bands from 491 irreducible k-points. The sums over the Fermi surface are at 300 K, without spin–orbit coupling. The plasma frequency is Drude's, unscreened. All electrons are taken to have one mean free path λ, which isn't calculated. Correlations that make electrons heavier are left out.", "These are the figures of the magnetic order that is given, and can change much with that order.", "The remaining notes are on the crystal's structure and ground state.", "r²SCAN puts the magnetic metals Cr, Fe and Co too low in energy beside many of their compounds, so one that has been made can seem unstable, most of all where that element is among its competing phases.", "r²SCAN can give a metal moments that are too large, or that the real one lacks, and can choose the wrong order."], "values": {"plasma_frequency_eV": 6.26, "rms_fermi_velocity_1e5_m_per_s": 5.88, "resistivity_times_mean_free_path_1e-16_ohm_m2": 9.71, "lowest_plasma_frequency_eV": 6.17, "highest_plasma_frequency_eV": 6.39, "resistivity_times_mean_free_path_along_best_axis_1e-16_ohm_m2": 7.81, "resistivity_times_mean_free_path_along_worst_axis_1e-16_ohm_m2": 11.2, "spin_polarisation_of_current_percent": 70}, "structure": {"cell": {"a": 2.873, "b": 12.098, "c": 4.013}, "sites": [["Fe", "2a", 0, 0, 0], ["Fe", "4i", 0, 0.3334, 0], ["Fe", "4j", 0, 0.1662, 0.5], ["Ni", "2c", 0.5, 0, 0.5]], "relaxed_in": "r²SCAN", "starting_structure": "a calculated one from the Alexandria database"}, "ground_state": {"method": "r²SCAN", "program": "dft", "energy_above_hull_meV_per_atom": 8, "magnetic_order": "ferromagnetic"}, "notes_on_the_results": {"notes": ["The plasma frequency is 6.39 eV along a, 6.20 along b and 6.17 along c, with a root mean square of 6.26.", "The resistivity times λ is 7.81 × 10⁻¹⁶ Ω m² along a, 10.9 along c and 11.2 along b, with a harmonic mean of 9.71.", "The mean plasma frequency is 5.77 eV for the majority spin and 2.41 eV for the minority spin, which add in squares. In these sums the two spins have 0.13 and 0.37 states per eV and atom, with root-mean-square velocities of 10.5 and 2.65 × 10⁵ m/s. With one relaxation time, the current's spin polarisation is 70%, in favour of the majority spin."]}, "run_times": {"this_property": ["r²SCAN single point with band energies, 3 runs (6 atoms, 1,296 k-points, spin-polarised): from 16 s (bands at 212 k-points) to 18 s (bands at 491 k-points) on 16 vCPUs (AMD EPYC), summing to 51 s.", "BoltzTraP2, band interpolation and Boltzmann transport, 2 runs (6 atoms): 25 s (13 bands, 212 irreducible k-points) and 31 s (14 bands, 491 irreducible k-points) on 4 vCPUs (AMD EPYC).", "Together these used 17 vCPU-minutes."]}}